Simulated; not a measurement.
{"formula": "GaSe2", "space_group": "P1", "property": "refractive index and optical absorption", "method": {"name": "r²SCAN+rVV10 by independent particles, moved to HSE06's gap, without excitons, local fields, phonons or spin–orbit coupling", "program": "dft", "known_error": "In our tests on 54 crystals with direct gaps over 1.2 eV, it missed the refractive index measured below the gap by 3% on average, while Abbe numbers were about a quarter too high, and absorption near the edge was often only half the measured."}, "notes": ["Local fields would lower the index and the absorption most for light polarised perpendicular to its layers. In our tests on four layered semiconductors, that index less the one within the layers was 0.2 to 0.6 too high, so a large birefringence may be half the real one, and a small one many times too small or of the wrong sign.", "The onsets share the error of HSE06's gap. In our tests on 150 semiconductors to which it gave 1 to 4 eV, HSE06 missed the measured gap by 0.3 eV on average, and was up to about 1 eV too narrow in ionic ones.", "Coordinates of k are in the reciprocal axes of the conventional cell.", "The remaining notes are on the crystal's structure and ground state.", "The gap in r²SCAN+rVV10 is typically 20 to 30% too narrow, by our tests."], "structure": {"cell": {"a": 3.733, "b": 5.963, "c": 7.395, "alpha": 74.61, "beta": 85.12, "gamma": 73.46}, "sites": [["Ga", "1a", 0, 0, 0], ["Ga", "1a", 0.4042, 0.018, 0.3603], ["Se", "1a", 0.03, 0.7507, 0.335], ["Se", "1a", 0.2912, 0.2963, 0.054], ["Se", "1a", 0.3507, 0.1966, 0.6148], ["Se", "1a", 0.6562, 0.8239, 0.8303]], "relaxed_in": "r²SCAN+rVV10", "starting_structure": "a calculated one from the Alexandria database"}, "values": {"refractive_index_at_long_wavelengths": 2.73, "electronic_permittivity": 7.47, "refractive_index_at_589_nm": 3.08, "refractive_index_at_589_nm_by_polarisation": {"at 39° from c": 2.9, "at 40° from a": 2.99, "at 51° from a": 3.34}, "birefringence_at_long_wavelengths": 0.304, "birefringence_at_589_nm": 0.438, "abbe_number": null, "onset_of_direct_absorption_at_1_per_μm_eV": 2.19, "onset_above_band_gap_eV": 0.16, "onset_of_direct_absorption_at_10_per_μm_eV": 2.76, "direct_absorption_at_589_nm_per_μm": 0, "efficiency_of_an_ideal_solar_cell_0.5_μm_thick_by_direct_absorption_percent": 17.0}, "ground_state": {"method": "r²SCAN+rVV10", "program": "dft", "energy_above_hull_meV_per_atom": 118, "magnetic_order": "none"}, "notes_on_the_results": {"notes": ["Every transition is moved up by 0.58 eV, which makes the least direct gap 2.15 eV, as in HSE06. The band gap in HSE06 is 2.03 eV, and without phonons nothing is absorbed between the two.", "The transition across r²SCAN+rVV10's least direct gap, at the zone-boundary point k = (0, 0.5, 0), is weak: its Kane energy 2|p|²/m is 0.28 eV, as a mean over polarisations. The first transition at that point whose mean Kane energy is 1 eV or more lies 1.73 eV higher.", "Some polarisation reaches 1 per μm at 2.16 eV, and at 2.58 eV all of them do, a spread of 0.42 eV. The first polarisation lies at 7° from a and the last at 24° from b, 86° apart.", "Up to 9 eV, the mean ε₂, smoothed by 0.1 eV, has peaks of 10 at 4.9 eV and 9.5 at 6.9 eV.", "The mean index rises by 0.2936 from 656 to 486 nm, for an Abbe number of 7.1, which doesn't count, since the crystal absorbs at or near those wavelengths.", "Sunlight (AM1.5G) offers 13.8 mA/cm² above the band gap of 2.03 eV, of which a film 500 nm thick on a mirror, with no reflection at its front, absorbs 10.7 by direct transitions. With only the radiative loss of a perfect absorber with that gap, a film's efficiency would be 17.0%."]}, "run_times": {"this_property": ["HSE06 single point with band energies (6 atoms, 112 k-points, bands at 6 k-points): 36 s on 16 vCPUs (AMD EPYC).", "r²SCAN+rVV10 single point with independent-particle optics (6 atoms, 126 k-points, 63-point k-mesh for the optics, 74 bands, k·p interpolation between the k-points): 40 s on 4 vCPUs (AMD EPYC).", "r²SCAN+rVV10 single point with independent-particle optics (6 atoms, 126 k-points, 1 k-point for the optics, 12 empty bands): 36 s on 4 vCPUs (AMD EPYC).", "Together these used 15 vCPU-minutes."]}}